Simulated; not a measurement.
{"formula": "K3TlS3", "space_group": "C2/m", "property": "Bader charges", "method": {"name": "r²SCAN+rVV10, with Bader's analysis of the density", "program": "our DFT code", "known_error": "In our tests on over 100 crystals, our DFT code's and VASP's mean charges of an element differed by 0.01 e in the median, and by about 0.3 e at most, in perchlorates, where our DFT code's match a calculation with all the electrons."}, "notes": ["Sites are numbered by element in the order of the structure's list, and are given only where an element's atoms differ by 0.05 e or more.", "A Bader charge is not an oxidation state: in a salt it's usually smaller, and in an alloy it also counts how the atoms share the space.", "Our own script averages the atoms' charges, and gives any maximum of the density on a bond between two like atoms of a non-metal or metalloid to those atoms.", "The values leave out spin–orbit coupling.", "The remaining notes are on the crystal's structure and ground state.", "The gap in r²SCAN+rVV10 is typically 20 to 30% too narrow, by our tests."], "values": {"mean_charges_e": {"K": 0.82, "Tl": 0.84, "S": -1.1}, "charges_of_unlike_sites_e": {"S1": -1.04, "S2": -1.13}, "mean_basin_volumes_Å3": {"K": 22.5, "Tl": 24.2, "S": 39.6}}, "structure": {"cell": {"a": 8.708, "b": 13.233, "c": 7.57, "beta": 99.08}, "sites": [["K", "4g", 0, 0.1751, 0], ["K", "4h", 0, 0.2347, 0.5], ["K", "4i", 0.3916, 0, 0.1422], ["Tl", "4i", 0.1923, 0, 0.6425], ["S", "4i", 0.0997, 0, 0.3013], ["S", "8j", 0.1883, 0.3438, 0.2207]], "relaxed_in": "r²SCAN+rVV10", "starting_structure": "a calculated one from the Open Quantum Materials Database"}, "ground_state": {"method": "r²SCAN+rVV10", "program": "our DFT code", "energy_above_hull_meV_per_atom": 0, "magnetic_order": "none"}, "notes_on_the_results": {"notes": ["The basins leave out 2% of the cell, where the density is under 0.001 electrons per bohr³."]}, "run_times": {"this_property": ["Our DFT code, r²SCAN+rVV10 single point with Bader charges (14 atoms, 96 k-points): 8 s on 16 vCPUs (AMD EPYC)."]}}